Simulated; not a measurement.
{"material": "amorphous Hf₀.₆Al₀.₄O₁.₈ on InP", "family": "amorphous insulators on silicon, germanium and other cubic channels", "design": {"channel": "InP", "host": "Hf", "guest": "Al", "share": 0.4, "nitrogen": 0}, "what": "one periodic stack of amorphous Hf₀.₆Al₀.₄O₁.₈ and InP(001), with two interfaces", "formula": "Al22Hf33In48O111P40", "method": "A stack is periodic, with two abrupt interfaces on InP(001), and has no native oxide, interlayer, hydrogen or fixed charge. Both of the channel's faces end in In. The insulator has just enough extra anions to take the electrons of the faces' cut bonds. The insulator was melted and quenched between the faces by the learned potential PET-MAD, with every mass set to 25 u, under restraints that keep the channel whole, its back bonds free of anions, the anions apart and the film unpolarised. Then r²SCAN relaxed it for up to about eight steps at one k-point, with the channel's inner planes held, and lined up the two sides by the potentials at their atoms. The insulator's edges are medians over 6 cells of the glass alone, which PET-MAD quenched and r²SCAN relaxed. They are from PBE0 with 1/ε∞ of exact exchange, in one snapshot of PET-MAD's zero-point and 300 K vibrations. The channel's edges are HSE06's at r²SCAN's lattice, with the valence edge raised as spin–orbit coupling raises r²SCAN's. The code is our DFT code, but for the channel's lattice and spin–orbit shift and the glass's ε∞, which are VASP's.", "check_against_measurements": {"summary": "This method failed its check, against internal photoemission from one group on 12 channels and photoemission from seven groups on silicon. Between channels, a change in the insulator's conduction edge over the channel's valence edge was 0.68 eV off (root mean square), where 0.5 was allowed and predicting no change gives 0.70. A change of insulator was 0.69 eV off for electrons, against 0.64, and 0.87 for holes, against 0.92. Without silica, both were about twice as far off as predicting no change. Against internal photoemission, the conduction edges of insulators other than silica lay 0.5 eV too low on silicon, on average, and 0.5 eV too high on germanium. Barriers for holes were 0.7 eV too high on average, and Al₂O₃'s and HfO₂'s on silicon 0.9 to 2.3 eV too high. Nine of the alloy channels weren't compared, SiGe among them. The channel's gap, which the barrier for electrons subtracts, is unchecked, as are the density, the permittivity and the bonds.", "properties": {}}, "caveats": ["The potential feels no long-range field, and it sets where the ions near the interface end up, and so the interface's dipole. Melting eight pairs again in r²SCAN moved their mean barriers by up to 0.7 eV, and the standard errors leave that out.", "A stack has a gap if r²SCAN gives it over 0.3 eV at its one k-point. The others are averaged in, and the mean is unsound if they are the majority.", "By our own rule, a cell is partly crystallised if its cations' strongest Bragg peak is over half a perfect crystal's. Glassy ones have 0.15 to 0.4 of it, and some lie between.", "The hybrid's gaps of these glasses can miss those of real films by about 2 eV either way. Silica's is 9.9 eV against a measured 8.9 (Afanas'ev and Stesmans, 2000)."], "this_stack": {"electron_barrier_ev": 2.678, "hole_barrier_ev": 2.578, "r2scan_gap_at_one_k_point_ev": 1.831}, "mean_of_all_stacks": {"electron_barrier_ev": 2.745, "hole_barrier_ev": 2.508, "percent_with_a_gap": 100.0}, "partly_crystallised": false, "strongest_bragg_peak_of_the_cations": 0.21, "mean_atom_of_the_channel_faces": {"bonds_to_insulator_anions": 2.5, "bonds_to_insulator_cations": 0.188, "bonds_along_the_face": 0.0, "share_with_under_four_bonds": 0.0}, "largest_force_left_ev_angstrom": 0.054, "quench_ps": 13.8, "structure_from_learned_potential": {"lattice_angstrom": [[11.81, 0.0, 0.0], [0.0, 11.81, 0.0], [0.0, 0.0, 32.51]], "sites_fractional": [["In", 0.0131, 0.0153, 0.4427], ["In", 0.2528, 0.2565, 0.4535], ["In", 0.0158, 0.5081, 0.4474], ["In", 0.2553, 0.7624, 0.4521], ["In", 0.5028, 0.9866, 0.4586], ["In", 0.7558, 0.2191, 0.4553], ["In", 0.5196, 0.5062, 0.4596], ["In", 0.7549, 0.7713, 0.461], ["P", 0.1328, 0.3763, 0.4046], ["P", 0.385, 0.1283, 0.4133], ["P", 0.1321, 0.8771, 0.4046], ["P", 0.3859, 0.6275, 0.4124], ["P", 0.639, 0.371, 0.4151], ["P", 0.877, 0.1293, 0.4006], ["P", 0.6285, 0.8777, 0.4094], ["P", 0.8731, 0.6346, 0.4126], ["In", 0.0058, 0.2573, 0.3603], ["In", 0.2602, 0.008, 0.3638], ["In", 0.9988, 0.7497, 0.3636], ["In", 0.2598, 0.5088, 0.364], ["In", 0.5054, 0.2547, 0.366], ["In", 0.7472, 0.9983, 0.3616], ["In", 0.5023, 0.7516, 0.3645], ["In", 0.754, 0.503, 0.366], ["P", 0.125, 0.125, 0.3179], ["P", 0.375, 0.375, 0.3179], ["P", 0.125, 0.625, 0.3179], ["P", 0.375, 0.875, 0.3179], ["P", 0.625, 0.125, 0.3179], ["P", 0.875, 0.375, 0.3179], ["P", 0.625, 0.625, 0.3179], ["P", 0.875, 0.875, 0.3179], ["In", 0.0, 0.0, 0.2724], ["In", 0.25, 0.25, 0.2724], ["In", 0.0, 0.5, 0.2724], ["In", 0.25, 0.75, 0.2724], ["In", 0.5, 0.0, 0.2724], ["In", 0.75, 0.25, 0.2724], ["In", 0.5, 0.5, 0.2724], ["In", 0.75, 0.75, 0.2724], ["P", 0.125, 0.375, 0.227], ["P", 0.375, 0.125, 0.227], ["P", 0.125, 0.875, 0.227], ["P", 0.375, 0.625, 0.227], ["P", 0.625, 0.375, 0.227], ["P", 0.875, 0.125, 0.227], ["P", 0.625, 0.875, 0.227], ["P", 0.875, 0.625, 0.227], ["In", 0.0, 0.25, 0.1816], ["In", 0.25, 0.0, 0.1816], ["In", 0.0, 0.75, 0.1816], ["In", 0.25, 0.5, 0.1816], ["In", 0.5, 0.25, 0.1816], ["In", 0.75, 0.0, 0.1816], ["In", 0.5, 0.75, 0.1816], ["In", 0.75, 0.5, 0.1816], ["P", 0.125, 0.125, 0.1362], ["P", 0.375, 0.375, 0.1362], ["P", 0.125, 0.625, 0.1362], ["P", 0.375, 0.875, 0.1362], ["P", 0.625, 0.125, 0.1362], ["P", 0.875, 0.375, 0.1362], ["P", 0.625, 0.625, 0.1362], ["P", 0.875, 0.875, 0.1362], ["In", 0.0023, 0.9964, 0.0928], ["In", 0.253, 0.253, 0.0906], ["In", 0.9976, 0.5031, 0.0874], ["In", 0.2539, 0.7464, 0.0912], ["In", 0.5052, 0.9902, 0.0911], ["In", 0.7594, 0.2427, 0.0946], ["In", 0.4984, 0.5007, 0.0884], ["In", 0.7534, 0.7429, 0.0886], ["P", 0.1399, 0.3863, 0.0424], ["P", 0.3777, 0.1177, 0.047], ["P", 0.1184, 0.867, 0.0469], ["P", 0.3831, 0.6384, 0.0436], ["P", 0.6341, 0.3605, 0.0513], ["P", 0.8851, 0.1265, 0.0491], ["P", 0.6242, 0.8649, 0.0425], ["P", 0.8691, 0.619, 0.037], ["In", 0.0197, 0.2453, 0.005], ["In", 0.2334, 0.006, 0.0081], ["In", 0.9887, 0.7689, 0.995], ["In", 0.2362, 0.5429, 0.9978], ["In", 0.535, 0.2164, 0.0086], ["In", 0.759, 0.9987, 0.0076], ["In", 0.5445, 0.7154, 0.9888], ["In", 0.7416, 0.4671, 0.9952], ["O", 0.7949, 0.0754, 0.722], ["O", 0.4272, 0.8219, 0.7596], ["O", 0.1922, 0.3206, 0.5129], ["O", 0.6851, 0.7334, 0.8639], ["O", 0.1081, 0.7424, 0.6464], ["O", 0.2671, 0.6989, 0.5996], ["Al", 0.4533, 0.4651, 0.7178], ["Hf", 0.7975, 0.7213, 0.913], ["Al", 0.4889, 0.4656, 0.9535], ["Al", 0.8742, 0.6951, 0.6621], ["O", 0.3865, 0.9009, 0.6004], ["O", 0.0406, 0.5822, 0.8465], ["O", 0.4505, 0.5448, 0.5994], ["Al", 0.5855, 0.8239, 0.5502], ["Al", 0.6476, 0.063, 0.711], ["O", 0.642, 0.1265, 0.767], ["Al", 0.1427, 0.6774, 0.8277], ["O", 0.0578, 0.6015, 0.5589], ["O", 0.3513, 0.4467, 0.7639], ["Hf", 0.5048, 0.9436, 0.6437], ["Al", 0.1631, 0.6435, 0.5236], ["Hf", 0.0479, 0.0218, 0.5994], ["Hf", 0.3149, 0.4307, 0.6262], ["O", 0.4406, 0.0408, 0.7981], ["Hf", 0.0661, 0.621, 0.9123], ["O", 0.3539, 0.9044, 0.4751], ["O", 0.577, 0.9221, 0.8984], ["Hf", 0.551, 0.1701, 0.8159], ["O", 0.7098, 0.5081, 0.8426], ["O", 0.0219, 0.0266, 0.8951], ["O", 0.8398, 0.6268, 0.8028], ["O", 0.4418, 0.1039, 0.6289], ["O", 0.6251, 0.2145, 0.8745], ["Al", 0.2852, 0.5795, 0.7483], ["O", 0.814, 0.3464, 0.8706], ["Hf", 0.4234, 0.7124, 0.8062], ["Hf", 0.4113, 0.9848, 0.7385], ["O", 0.9159, 0.9258, 0.7505], ["O", 0.1315, 0.6175, 0.4723], ["O", 0.4561, 0.1046, 0.9154], ["O", 0.1727, 0.1854, 0.8604], ["O", 0.3722, 0.2266, 0.8171], ["Al", 0.4036, 0.2483, 0.92], ["O", 0.5869, 0.6838, 0.7885], ["Hf", 0.8628, 0.7583, 0.7633], ["O", 0.7162, 0.0645, 0.567], ["Hf", 0.0851, 0.9311, 0.7704], ["O", 0.6356, 0.1007, 0.9739], ["O", 0.6578, 0.0955, 0.4872], ["O", 0.9083, 0.9599, 0.5692], ["O", 0.891, 0.9294, 0.9725], ["O", 0.2895, 0.5592, 0.5344], ["Hf", 0.774, 0.9585, 0.6167], ["Al", 0.1836, 0.0255, 0.6986], ["Hf", 0.8168, 0.0013, 0.5191], ["O", 0.8764, 0.1664, 0.5031], ["O", 0.0931, 0.4629, 0.9269], ["O", 0.6923, 0.3751, 0.9373], ["O", 0.1428, 0.869, 0.714], ["O", 0.7061, 0.714, 0.9602], ["Al", 0.3032, 0.4158, 0.5198], ["Al", 0.695, 0.6411, 0.8213], ["O", 0.5849, 0.4701, 0.5227], ["O", 0.6155, 0.8865, 0.5996], ["O", 0.1244, 0.6564, 0.9711], ["O", 0.6322, 0.6801, 0.5698], ["O", 0.1675, 0.9119, 0.5784], ["O", 0.9516, 0.7143, 0.7104], ["O", 0.2092, 0.6775, 0.8806], ["O", 0.5285, 0.2159, 0.5542], ["O", 0.1764, 0.6151, 0.7175], ["Hf", 0.84, 0.2789, 0.9254], ["Hf", 0.3909, 0.3984, 0.8225], ["O", 0.4299, 0.6163, 0.7335], ["O", 0.0574, 0.0691, 0.7225], ["Al", 0.596, 0.0913, 0.5377], ["O", 0.0987, 0.1492, 0.4733], ["O", 0.4621, 0.3187, 0.9636], ["O", 0.2606, 0.6568, 0.795], ["O", 0.9802, 0.4116, 0.5015], ["O", 0.2499, 0.4339, 0.8524], ["O", 0.5684, 0.5368, 0.9912], ["O", 0.0908, 0.0597, 0.8106], ["Hf", 0.7763, 0.0281, 0.785], ["O", 0.5045, 0.1035, 0.7044], ["O", 0.4295, 0.7619, 0.938], ["Hf", 0.6238, 0.3943, 0.8767], ["Al", 0.6934, 0.8849, 0.8554], ["O", 0.2519, 0.9789, 0.7691], ["Hf", 0.8296, 0.4604, 0.6278], ["O", 0.4499, 0.3483, 0.8842], ["Hf", 0.3688, 0.1814, 0.5818], ["O", 0.0056, 0.2404, 0.9099], ["O", 0.3482, 0.5266, 0.9466], ["O", 0.2192, 0.7785, 0.5164], ["O", 0.9178, 0.4012, 0.5819], ["Al", 0.6135, 0.3755, 0.6718], ["O", 0.8083, 0.1093, 0.921], ["O", 0.6729, 0.4681, 0.6006], ["O", 0.7539, 0.6074, 0.654], ["O", 0.5847, 0.9233, 0.7254], ["O", 0.3449, 0.4078, 0.6848], ["O", 0.7085, 0.8593, 0.518], ["O", 0.5262, 0.3269, 0.7138], ["O", 0.51, 0.9695, 0.5295], ["O", 0.9618, 0.7529, 0.93], ["Hf", 0.1472, 0.3514, 0.8869], ["Hf", 0.4052, 0.2258, 0.6787], ["O", 0.7322, 0.7366, 0.7292], ["O", 0.4345, 0.5678, 0.8404], ["O", 0.7696, 0.863, 0.8055], ["O", 0.5606, 0.3449, 0.8157], ["Hf", 0.0311, 0.2458, 0.5177], ["O", 0.8687, 0.129, 0.8156], ["O", 0.6615, 0.0275, 0.8388], ["O", 0.2552, 0.2457, 0.9254], ["O", 0.2834, 0.9966, 0.8703], ["Al", 0.6804, 0.5913, 0.5285], ["O", 0.0611, 0.7833, 0.7999], ["Al", 0.9426, 0.503, 0.5435], ["O", 0.1632, 0.0074, 0.6464], ["O", 0.8048, 0.8931, 0.8934], ["O", 0.278, 0.9697, 0.9468], ["Hf", 0.6306, 0.0806, 0.9108], ["O", 0.4445, 0.7612, 0.5428], ["O", 0.7586, 0.3551, 0.6671], ["O", 0.8807, 0.5703, 0.8991], ["O", 0.4075, 0.7895, 0.8599], ["O", 0.1158, 0.1134, 0.9765], ["O", 0.5388, 0.5357, 0.9083], ["O", 0.5422, 0.7575, 0.6634], ["Hf", 0.5635, 0.7502, 0.7259], ["Hf", 0.3273, 0.9053, 0.5377], ["Hf", 0.6012, 0.6264, 0.6294], ["O", 0.2867, 0.2597, 0.6297], ["Hf", 0.8925, 0.4871, 0.8455], ["O", 0.3036, 0.0763, 0.5443], ["O", 0.3817, 0.391, 0.4758], ["O", 0.8239, 0.5782, 0.5314], ["Hf", 0.5456, 0.3847, 0.573], ["Al", 0.8979, 0.982, 0.9213], ["O", 0.8854, 0.3415, 0.9796], ["Hf", 0.1733, 0.0885, 0.9174], ["Al", 0.0943, 0.6164, 0.6142], ["Hf", 0.2446, 0.8514, 0.6303], ["O", 0.0572, 0.163, 0.5695], ["O", 0.3598, 0.9095, 0.6804], ["Hf", 0.9998, 0.1713, 0.8482], ["O", 0.9551, 0.5869, 0.6363], ["O", 0.3687, 0.3614, 0.5659], ["O", 0.6365, 0.645, 0.4801], ["O", 0.2961, 0.1201, 0.7098], ["Hf", 0.4052, 0.9154, 0.9057], ["O", 0.5598, 0.5167, 0.6791], ["O", 0.5153, 0.3222, 0.6328], ["O", 0.9231, 0.0294, 0.6483], ["O", 0.6637, 0.0247, 0.6576], ["Al", 0.3744, 0.6485, 0.5674], ["Hf", 0.2726, 0.0861, 0.8189], ["O", 0.0157, 0.3473, 0.8402], ["Al", 0.1005, 0.7282, 0.7004], ["O", 0.89, 0.9165, 0.4732], ["Hf", 0.3886, 0.6308, 0.8977], ["Al", 0.9252, 0.0294, 0.7028], ["O", 0.8305, 0.8191, 0.6398], ["O", 0.1705, 0.4932, 0.6235]]}, "structure_after_r2scan": {"lattice_angstrom": [[11.81, 0.0, 0.0], [0.0, 11.81, 0.0], [0.0, 0.0, 32.51]], "sites_fractional": [["In", 0.0069, 0.0112, 0.443], ["In", 0.2465, 0.2515, 0.4537], ["In", 0.0114, 0.5039, 0.4471], ["In", 0.25, 0.7585, 0.4518], ["In", 0.4974, 0.982, 0.4581], ["In", 0.7493, 0.2154, 0.4549], ["In", 0.5125, 0.5017, 0.4592], ["In", 0.7493, 0.7656, 0.4616], ["P", 0.1299, 0.373, 0.4045], ["P", 0.3822, 0.1262, 0.4135], ["P", 0.1284, 0.8755, 0.4046], ["P", 0.3821, 0.6254, 0.4122], ["P", 0.6357, 0.3692, 0.4151], ["P", 0.8727, 0.1273, 0.4007], ["P", 0.6261, 0.8745, 0.4096], ["P", 0.8696, 0.6326, 0.4127], ["In", 0.0027, 0.2542, 0.3605], ["In", 0.2578, 0.006, 0.364], ["In", 0.9964, 0.7475, 0.3637], ["In", 0.2572, 0.5064, 0.3641], ["In", 0.5031, 0.2526, 0.366], ["In", 0.7446, 0.9954, 0.3618], ["In", 0.5002, 0.7494, 0.3646], ["In", 0.7518, 0.5009, 0.3659], ["P", 0.125, 0.125, 0.3179], ["P", 0.375, 0.375, 0.3179], ["P", 0.125, 0.625, 0.3179], ["P", 0.375, 0.875, 0.3179], ["P", 0.625, 0.125, 0.3179], ["P", 0.875, 0.375, 0.3179], ["P", 0.625, 0.625, 0.3179], ["P", 0.875, 0.875, 0.3179], ["In", 0.0, 0.0, 0.2724], ["In", 0.25, 0.25, 0.2724], ["In", 0.0, 0.5, 0.2724], ["In", 0.25, 0.75, 0.2724], ["In", 0.5, 0.0, 0.2724], ["In", 0.75, 0.25, 0.2724], ["In", 0.5, 0.5, 0.2724], ["In", 0.75, 0.75, 0.2724], ["P", 0.125, 0.375, 0.227], ["P", 0.375, 0.125, 0.227], ["P", 0.125, 0.875, 0.227], ["P", 0.375, 0.625, 0.227], ["P", 0.625, 0.375, 0.227], ["P", 0.875, 0.125, 0.227], ["P", 0.625, 0.875, 0.227], ["P", 0.875, 0.625, 0.227], ["In", 0.0, 0.25, 0.1816], ["In", 0.25, 0.0, 0.1816], ["In", 0.0, 0.75, 0.1816], ["In", 0.25, 0.5, 0.1816], ["In", 0.5, 0.25, 0.1816], ["In", 0.75, 0.0, 0.1816], ["In", 0.5, 0.75, 0.1816], ["In", 0.75, 0.5, 0.1816], ["P", 0.125, 0.125, 0.1362], ["P", 0.375, 0.375, 0.1362], ["P", 0.125, 0.625, 0.1362], ["P", 0.375, 0.875, 0.1362], ["P", 0.625, 0.125, 0.1362], ["P", 0.875, 0.375, 0.1362], ["P", 0.625, 0.625, 0.1362], ["P", 0.875, 0.875, 0.1362], ["In", 0.9991, 0.9995, 0.0924], ["In", 0.2504, 0.2549, 0.0905], ["In", 0.9951, 0.5049, 0.0873], ["In", 0.2512, 0.7489, 0.0909], ["In", 0.5022, 0.9932, 0.0911], ["In", 0.7562, 0.2456, 0.0942], ["In", 0.4947, 0.5032, 0.0887], ["In", 0.7507, 0.7453, 0.0883], ["P", 0.1355, 0.3874, 0.0419], ["P", 0.3737, 0.1194, 0.0465], ["P", 0.1131, 0.868, 0.0465], ["P", 0.3779, 0.6389, 0.0431], ["P", 0.6288, 0.363, 0.0512], ["P", 0.8816, 0.1302, 0.048], ["P", 0.6197, 0.8679, 0.0423], ["P", 0.8649, 0.6207, 0.0365], ["In", 0.0128, 0.2509, 0.003], ["In", 0.226, 0.0094, 0.0081], ["In", 0.9805, 0.7734, 0.9944], ["In", 0.2268, 0.5458, 0.9972], ["In", 0.5295, 0.2199, 0.0077], ["In", 0.7527, 0.0035, 0.0072], ["In", 0.5365, 0.7181, 0.9897], ["In", 0.7347, 0.4707, 0.9953], ["O", 0.7793, 0.0714, 0.7216], ["O", 0.4134, 0.8228, 0.76], ["O", 0.1841, 0.3183, 0.5127], ["O", 0.6731, 0.7339, 0.8637], ["O", 0.0959, 0.7422, 0.6465], ["O", 0.2481, 0.6971, 0.5978], ["Al", 0.438, 0.4646, 0.7166], ["Hf", 0.7875, 0.7238, 0.9126], ["Al", 0.4822, 0.4676, 0.9538], ["Al", 0.8639, 0.6946, 0.6601], ["O", 0.3743, 0.8963, 0.6003], ["O", 0.0285, 0.5837, 0.8467], ["O", 0.4373, 0.5443, 0.5994], ["Al", 0.5754, 0.8216, 0.5502], ["Al", 0.6322, 0.0617, 0.7102], ["O", 0.627, 0.1242, 0.7663], ["Al", 0.1324, 0.678, 0.8286], ["O", 0.0466, 0.6003, 0.5577], ["O", 0.3389, 0.4487, 0.7633], ["Hf", 0.4934, 0.9396, 0.6441], ["Al", 0.1531, 0.6429, 0.523], ["Hf", 0.0351, 0.0216, 0.5992], ["Hf", 0.3021, 0.4288, 0.6249], ["O", 0.4258, 0.0431, 0.797], ["Hf", 0.0553, 0.622, 0.9126], ["O", 0.3487, 0.9, 0.4748], ["O", 0.5662, 0.9233, 0.8978], ["Hf", 0.5371, 0.1726, 0.8151], ["O", 0.6974, 0.5092, 0.8416], ["O", 0.0108, 0.0303, 0.8946], ["O", 0.8257, 0.6295, 0.8018], ["O", 0.428, 0.1004, 0.6285], ["O", 0.6132, 0.216, 0.8733], ["Al", 0.2708, 0.581, 0.7481], ["O", 0.8008, 0.3502, 0.8713], ["Hf", 0.4096, 0.7147, 0.8072], ["Hf", 0.3958, 0.9856, 0.7379], ["O", 0.9013, 0.9241, 0.7505], ["O", 0.1256, 0.6158, 0.4714], ["O", 0.446, 0.108, 0.9155], ["O", 0.1593, 0.1878, 0.8598], ["O", 0.3587, 0.229, 0.8161], ["Al", 0.3924, 0.2518, 0.9199], ["O", 0.5708, 0.6819, 0.788], ["Hf", 0.8427, 0.7579, 0.7611], ["O", 0.7065, 0.0621, 0.5664], ["Hf", 0.0698, 0.9314, 0.7714], ["O", 0.6286, 0.1038, 0.9728], ["O", 0.65, 0.092, 0.4869], ["O", 0.8977, 0.9584, 0.5692], ["O", 0.8832, 0.9341, 0.9715], ["O", 0.2797, 0.558, 0.5335], ["Hf", 0.7623, 0.96, 0.6167], ["Al", 0.1671, 0.0236, 0.6995], ["Hf", 0.8077, 0.9982, 0.5187], ["O", 0.8691, 0.1629, 0.5028], ["O", 0.0878, 0.4653, 0.9279], ["O", 0.6778, 0.3737, 0.9375], ["O", 0.125, 0.8683, 0.7149], ["O", 0.6978, 0.719, 0.9601], ["Al", 0.2945, 0.4147, 0.519], ["Al", 0.6808, 0.6425, 0.8208], ["O", 0.5764, 0.4663, 0.5227], ["O", 0.6045, 0.8841, 0.5997], ["O", 0.1152, 0.6598, 0.9707], ["O", 0.623, 0.6775, 0.5691], ["O", 0.1559, 0.9138, 0.5779], ["O", 0.9359, 0.7121, 0.7094], ["O", 0.1992, 0.6761, 0.881], ["O", 0.5195, 0.2132, 0.5538], ["O", 0.1597, 0.6149, 0.7181], ["Hf", 0.8269, 0.2807, 0.9257], ["Hf", 0.378, 0.4006, 0.8221], ["O", 0.4126, 0.6171, 0.7305], ["O", 0.0413, 0.0702, 0.7225], ["Al", 0.5864, 0.0883, 0.5373], ["O", 0.0914, 0.1473, 0.4729], ["O", 0.4512, 0.3216, 0.9636], ["O", 0.2488, 0.657, 0.7951], ["O", 0.9719, 0.4091, 0.5014], ["O", 0.2355, 0.4331, 0.851], ["O", 0.5635, 0.54, 0.9905], ["O", 0.0776, 0.0623, 0.8104], ["Hf", 0.7624, 0.0284, 0.7849], ["O", 0.4899, 0.1047, 0.7043], ["O", 0.4206, 0.7653, 0.9383], ["Hf", 0.6129, 0.3955, 0.8762], ["Al", 0.68, 0.8856, 0.8552], ["O", 0.236, 0.9826, 0.7676], ["Hf", 0.8178, 0.459, 0.6283], ["O", 0.438, 0.35, 0.8835], ["Hf", 0.3594, 0.1792, 0.5809], ["O", 0.9929, 0.2442, 0.9105], ["O", 0.3412, 0.5296, 0.947], ["O", 0.2094, 0.778, 0.5158], ["O", 0.9019, 0.4016, 0.5811], ["Al", 0.6003, 0.3733, 0.6722], ["O", 0.7976, 0.1112, 0.9192], ["O", 0.6623, 0.4667, 0.6004], ["O", 0.7432, 0.6078, 0.653], ["O", 0.5649, 0.9211, 0.7207], ["O", 0.3308, 0.407, 0.6835], ["O", 0.6983, 0.8566, 0.5176], ["O", 0.5105, 0.3268, 0.7135], ["O", 0.5013, 0.9661, 0.5297], ["O", 0.9517, 0.7554, 0.9294], ["Hf", 0.1335, 0.353, 0.8866], ["Hf", 0.39, 0.224, 0.6778], ["O", 0.7126, 0.7355, 0.7277], ["O", 0.4209, 0.5695, 0.8407], ["O", 0.7509, 0.8625, 0.8042], ["O", 0.548, 0.3464, 0.815], ["Hf", 0.0234, 0.2438, 0.5173], ["O", 0.8565, 0.1288, 0.8149], ["O", 0.6484, 0.0288, 0.8385], ["O", 0.244, 0.2478, 0.9244], ["O", 0.2741, 0.0003, 0.8697], ["Al", 0.67, 0.5887, 0.5277], ["O", 0.0548, 0.7873, 0.8025], ["Al", 0.9312, 0.5021, 0.5428], ["O", 0.1473, 0.0039, 0.6471], ["O", 0.7952, 0.8944, 0.8919], ["O", 0.2677, 0.9712, 0.9465], ["Hf", 0.6191, 0.0824, 0.9096], ["O", 0.4341, 0.7581, 0.5432], ["O", 0.7456, 0.3553, 0.6677], ["O", 0.8693, 0.5713, 0.8991], ["O", 0.3945, 0.7929, 0.8601], ["O", 0.1085, 0.1158, 0.976], ["O", 0.5293, 0.536, 0.9079], ["O", 0.5259, 0.7538, 0.6621], ["Hf", 0.5436, 0.7477, 0.7249], ["Hf", 0.3179, 0.9033, 0.5374], ["Hf", 0.5896, 0.6242, 0.6288], ["O", 0.2753, 0.2583, 0.628], ["Hf", 0.8793, 0.4896, 0.8451], ["O", 0.2957, 0.0752, 0.5428], ["O", 0.3734, 0.3894, 0.4752], ["O", 0.8144, 0.5778, 0.5283], ["Hf", 0.5358, 0.3813, 0.573], ["Al", 0.8865, 0.9841, 0.9203], ["O", 0.8757, 0.3471, 0.9789], ["Hf", 0.1639, 0.0904, 0.9171], ["Al", 0.0865, 0.6178, 0.6128], ["Hf", 0.2309, 0.8523, 0.6301], ["O", 0.0486, 0.1622, 0.5695], ["O", 0.3445, 0.9073, 0.6802], ["Hf", 0.9865, 0.171, 0.8485], ["O", 0.945, 0.5874, 0.6344], ["O", 0.3602, 0.3601, 0.5651], ["O", 0.6261, 0.6425, 0.4793], ["O", 0.2808, 0.1193, 0.7084], ["Hf", 0.3943, 0.9176, 0.9059], ["O", 0.5472, 0.5151, 0.6783], ["O", 0.5045, 0.3199, 0.6325], ["O", 0.9086, 0.0325, 0.648], ["O", 0.6496, 0.0272, 0.6566], ["Al", 0.3608, 0.6472, 0.5675], ["Hf", 0.2585, 0.0885, 0.8183], ["O", 0.0018, 0.3487, 0.8406], ["Al", 0.0852, 0.7283, 0.7005], ["O", 0.8825, 0.9131, 0.4732], ["Hf", 0.38, 0.633, 0.8987], ["Al", 0.9109, 0.0295, 0.7026], ["O", 0.8204, 0.8206, 0.6396], ["O", 0.1581, 0.4914, 0.6219]]}, "definitions": "The barrier for holes is the channel's valence edge less the insulator's, and that for electrons is the insulator's conduction edge less the channel's. By our own rule, the glass's valence edge passes over one filled level for every 20 anions, which in oxides usually puts it 0.2 to 0.7 eV under the highest, and with nitrogen can put it further. Its conduction edge passes over up to as many empty levels that are spread over fewer than ten atoms.", "run_times": ["r²SCAN and HSE06 on the channel's crystal in our DFT code (8 atoms): 28 s on 16 vCPUs (AMD EPYC).", "melt, quench and vibrations of the glass with PET-MAD, 6 runs (112 atoms): 1,629 to 2,533 s each on 4 vCPUs (AMD EPYC).", "r²SCAN relaxation of the glass in our DFT code, 6 runs (112 atoms): 223 to 724 s each on 16 vCPUs (AMD EPYC, Intel Xeon).", "levels of the glass in our DFT code, once with HSE06 and twice with dielectric-dependent PBE0, 6 runs (112 atoms): 414 to 774 s each on 16 vCPUs (AMD EPYC, Intel Xeon).", "melt and quench of the insulator on the channel with PET-MAD, 10 runs (254 atoms): 1,169 to 1,698 s each on 16 vCPUs (AMD EPYC).", "r²SCAN relaxation of the stack in our DFT code, 10 runs (254 atoms): 246 to 497 s each on 16 vCPUs (AMD EPYC, Intel Xeon)."]}